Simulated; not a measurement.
{"formula": "Fe3V2P6O24Te", "space_group": "P1", "property": "electric field gradients and quadrupole couplings", "method": {"name": "r²SCAN+U (U = 2.5 eV on Fe and 1 eV on V)", "program": "dft", "known_error": "In our tests on 74 crystals, none a known magnet or with a U, 83 quadrupole couplings lay typically 10% from the measured ones, but small ones can be far off, and in four salts with nearly degenerate d orbitals Fe's Mössbauer splittings were mostly 1.6 to 3 times too large."}, "notes": ["The gradients are for atoms at rest. Vzz is the tensor's principal value of largest size. A coupling is the size of eQVzz/h, for the isotope's tabulated quadrupole moment Q (Stone, IAEA, INDC(NDS)-0833, 2021). A site's number counts its element's sites in the structure's order.", "Spin–orbit coupling is left out, which can move the gradients at and beside Te. In our tests it moved some heavy elements' by next to nothing, and Bi's in Bi₂Se₃ by over half.", "The gradients are those of the magnetic state, whose order, uneven filling of the orbitals or slight distortion can give a site a gradient or an asymmetry that the structure's symmetry forbids. Where it makes a site's atoms differ, the largest is given. An NQR line leaves out the hyperfine field of that order, which would split it.", "The remaining notes are on the crystal's structure and ground state.", "In our tests on oxides, the gap in r²SCAN with a U missed measured ones by 0.5 eV on average, and was about as often too wide as too narrow.", "r²SCAN+U can choose the wrong magnetic order, or give one to a crystal that really has none.", "With a U, an order of the d orbitals can distort a crystal far more than it really does."], "caution": "Some of these results are doubtful; see the notes after them.", "structure": {"cell": {"a": 8.344, "b": 8.354, "c": 8.39, "alpha": 62.43, "beta": 62.47, "gamma": 62.59}, "sites": [["Fe", "1a", 0, 0, 0], ["Fe", "1a", 0.2081, 0.2082, 0.2054], ["Fe", "1a", 0.507, 0.5088, 0.5078], ["V", "1a", 0.3565, 0.3575, 0.3556], ["V", "1a", 0.857, 0.8583, 0.8544], ["P", "1a", 0.1086, 0.8036, 0.3995], ["P", "1a", 0.3005, 0.6074, 0.9238], ["P", "1a", 0.3994, 0.1102, 0.8009], ["P", "1a", 0.6066, 0.9247, 0.2982], ["P", "1a", 0.802, 0.4001, 0.1076], ["P", "1a", 0.9243, 0.3019, 0.6054], ["O", "1a", 0.0475, 0.8367, 0.2403], ["O", "1a", 0.1059, 0.7604, 0.917], ["O", "1a", 0.1208, 0.2773, 0.4489], ["O", "1a", 0.1682, 0.9646, 0.3663], ["O", "1a", 0.241, 0.0476, 0.8321], ["O", "1a", 0.2638, 0.6071, 0.4276], ["O", "1a", 0.2743, 0.4491, 0.1172], ["O", "1a", 0.364, 0.1695, 0.9619], ["O", "1a", 0.3824, 0.5359, 0.7568], ["O", "1a", 0.427, 0.2669, 0.6057], ["O", "1a", 0.435, 0.6833, 0.9253], ["O", "1a", 0.45, 0.1198, 0.2717], ["O", "1a", 0.5336, 0.7587, 0.375], ["O", "1a", 0.6005, 0.9448, 0.7879], ["O", "1a", 0.6045, 0.4263, 0.2631], ["O", "1a", 0.6814, 0.9228, 0.4347], ["O", "1a", 0.7597, 0.3812, 0.5305], ["O", "1a", 0.7614, 0.9183, 0.1047], ["O", "1a", 0.7897, 0.6016, 0.9427], ["O", "1a", 0.8351, 0.242, 0.0446], ["O", "1a", 0.9179, 0.1064, 0.7575], ["O", "1a", 0.922, 0.4368, 0.6823], ["O", "1a", 0.9419, 0.7911, 0.5993], ["O", "1a", 0.9619, 0.3647, 0.1694], ["Te", "1a", 0.7017, 0.7045, 0.7027]], "relaxed_in": "r²SCAN+U (U = 2.5 eV on Fe and 1 eV on V)", "starting_structure": "a calculated one from the Materials Project"}, "values": {"sites": {"Fe1": {"Vzz_1e21_V_per_m2": 2.2, "asymmetry": 0.32}, "Fe2": {"Vzz_1e21_V_per_m2": 1.64, "asymmetry": 0.36}, "Fe3": {"Vzz_1e21_V_per_m2": -0.72, "asymmetry": 0.77}, "V1": {"Vzz_1e21_V_per_m2": -6.49, "asymmetry": 0.26, "Vzz_axis": "at 63° to its shortest bond (to O)", "isotope": "51V", "quadrupole_coupling_size_MHz": 8.16, "highest_NQR_line_MHz": 1.74}, "V2": {"Vzz_1e21_V_per_m2": -2.84, "asymmetry": 0.24, "Vzz_axis": "at 69° to its shortest bond (to O)", "isotope": "51V", "quadrupole_coupling_size_MHz": 3.57, "highest_NQR_line_MHz": 0.761}, "P1": {"Vzz_1e21_V_per_m2": 3.26, "asymmetry": 0.29}, "P2": {"Vzz_1e21_V_per_m2": 1.17, "asymmetry": 0.63}, "P3": {"Vzz_1e21_V_per_m2": 3.23, "asymmetry": 0.24}, "P4": {"Vzz_1e21_V_per_m2": 1.22, "asymmetry": 0.65}, "P5": {"Vzz_1e21_V_per_m2": 3.2, "asymmetry": 0.33}, "P6": {"Vzz_1e21_V_per_m2": 1.39, "asymmetry": 0.64}, "O1": {"Vzz_1e21_V_per_m2": 10.3, "asymmetry": 0.19, "isotope": "17O", "quadrupole_coupling_size_MHz": 6.39, "highest_NQR_line_MHz": 1.9}, "O2": {"Vzz_1e21_V_per_m2": 9.69, "asymmetry": 0.68, "isotope": "17O", "quadrupole_coupling_size_MHz": 6.0, "highest_NQR_line_MHz": 1.67}, "O3": {"Vzz_1e21_V_per_m2": 8.94, "asymmetry": 0.62, "isotope": "17O", "quadrupole_coupling_size_MHz": 5.54, "highest_NQR_line_MHz": 1.56}, "O4": {"Vzz_1e21_V_per_m2": 10.1, "asymmetry": 0.1, "isotope": "17O", "quadrupole_coupling_size_MHz": 6.27, "highest_NQR_line_MHz": 1.88}, "O5": {"Vzz_1e21_V_per_m2": 10.2, "asymmetry": 0.21, "isotope": "17O", "quadrupole_coupling_size_MHz": 6.3, "highest_NQR_line_MHz": 1.87}, "O6": {"Vzz_1e21_V_per_m2": 9.63, "asymmetry": 0.74, "isotope": "17O", "quadrupole_coupling_size_MHz": 5.96, "highest_NQR_line_MHz": 1.65}, "O7": {"Vzz_1e21_V_per_m2": 9.21, "asymmetry": 0.78, "isotope": "17O", "quadrupole_coupling_size_MHz": 5.7, "highest_NQR_line_MHz": 1.56}, "O8": {"Vzz_1e21_V_per_m2": 10.2, "asymmetry": 0.08, "isotope": "17O", "quadrupole_coupling_size_MHz": 6.3, "highest_NQR_line_MHz": 1.89}, "O9": {"Vzz_1e21_V_per_m2": 10.6, "asymmetry": 0.11, "isotope": "17O", "quadrupole_coupling_size_MHz": 6.54, "highest_NQR_line_MHz": 1.96}, "O10": {"Vzz_1e21_V_per_m2": 9.64, "asymmetry": 0.76, "isotope": "17O", "quadrupole_coupling_size_MHz": 5.96, "highest_NQR_line_MHz": 1.64}, "O11": {"Vzz_1e21_V_per_m2": 8.9, "asymmetry": 0.49, "isotope": "17O", "quadrupole_coupling_size_MHz": 5.51, "highest_NQR_line_MHz": 1.58}, "O12": {"Vzz_1e21_V_per_m2": 9.21, "asymmetry": 0.77, "isotope": "17O", "quadrupole_coupling_size_MHz": 5.7, "highest_NQR_line_MHz": 1.57}, "O13": {"Vzz_1e21_V_per_m2": 10.6, "asymmetry": 0.12, "isotope": "17O", "quadrupole_coupling_size_MHz": 6.54, "highest_NQR_line_MHz": 1.96}, "O14": {"Vzz_1e21_V_per_m2": -11.8, "asymmetry": 0.95, "isotope": "17O", "quadrupole_coupling_size_MHz": 7.3, "highest_NQR_line_MHz": 1.95}, "O15": {"Vzz_1e21_V_per_m2": 9.5, "asymmetry": 0.66, "isotope": "17O", "quadrupole_coupling_size_MHz": 5.88, "highest_NQR_line_MHz": 1.65}, "O16": {"Vzz_1e21_V_per_m2": 9.13, "asymmetry": 0.44, "isotope": "17O", "quadrupole_coupling_size_MHz": 5.65, "highest_NQR_line_MHz": 1.64}, "O17": {"Vzz_1e21_V_per_m2": 10.6, "asymmetry": 0.1, "isotope": "17O", "quadrupole_coupling_size_MHz": 6.54, "highest_NQR_line_MHz": 1.96}, "O18": {"Vzz_1e21_V_per_m2": 9.75, "asymmetry": 0.69, "isotope": "17O", "quadrupole_coupling_size_MHz": 6.04, "highest_NQR_line_MHz": 1.68}, "O19": {"Vzz_1e21_V_per_m2": -11.6, "asymmetry": 0.96, "isotope": "17O", "quadrupole_coupling_size_MHz": 7.16, "highest_NQR_line_MHz": 1.91}, "O20": {"Vzz_1e21_V_per_m2": 10.3, "asymmetry": 0.19, "isotope": "17O", "quadrupole_coupling_size_MHz": 6.37, "highest_NQR_line_MHz": 1.9}, "O21": {"Vzz_1e21_V_per_m2": 9.59, "asymmetry": 0.58, "isotope": "17O", "quadrupole_coupling_size_MHz": 5.94, "highest_NQR_line_MHz": 1.68}, "O22": {"Vzz_1e21_V_per_m2": 9.09, "asymmetry": 0.45, "isotope": "17O", "quadrupole_coupling_size_MHz": 5.62, "highest_NQR_line_MHz": 1.63}, "O23": {"Vzz_1e21_V_per_m2": -11.9, "asymmetry": 0.95, "isotope": "17O", "quadrupole_coupling_size_MHz": 7.34, "highest_NQR_line_MHz": 1.96}, "O24": {"Vzz_1e21_V_per_m2": 10.2, "asymmetry": 0.07, "isotope": "17O", "quadrupole_coupling_size_MHz": 6.31, "highest_NQR_line_MHz": 1.89}, "Te": {"Vzz_1e21_V_per_m2": -9.61, "asymmetry": 0.11}}}, "ground_state": {"method": "r²SCAN+U", "program": "dft", "energy_above_hull_meV_per_atom": 77, "magnetic_order": "antiferromagnetic", "kind_of_order_is_decided_in_this_method": false}, "notes_on_the_results": {"notes": ["By Löwdin's projections, V1's d orbitals hold 3.17 electrons, and dxy + dx²−y² − (dxz + dyz)/2 − dz² is −0.24, with z along the axis of Vzz; V2's d orbitals hold 3.35 electrons, and dxy + dx²−y² − (dxz + dyz)/2 − dz² is −0.06, with z along the axis of Vzz. These counts move charge from anions to cations, so they compare only between sites with like neighbours, and to about 0.03 electron. A positive imbalance makes Vzz more positive, but uneven p orbitals, which aren't counted, often outweigh it.", "Where the asymmetry is near 1, Vzz's sign and axis say little.", "The remaining notes are on the crystal's structure and ground state.", "The crystal's structure is within 0.1 Å of space group R3.", "The crystal's relaxation began in space group R3 with 36 atoms in the primitive cell, and didn't keep that symmetry.", "The magnetic order is undecided, since the lowest states are too close to rank with confidence.", "The electrons with a U may settle in several states, and this is the lowest that a search found in this cell.", "The ground state's band edges weren't searched for again with spin–orbit coupling, so its gap with that may be too wide."]}, "run_times": {"this_property": ["r²SCAN+U single point with electric field gradients (72 atoms, 108 k-points, spin-polarised): 6.5 min on 32 vCPUs (AMD EPYC).", "r²SCAN+U single point with electric field gradients (72 atoms, 75 k-points, spin-polarised): 12 min on 16 vCPUs (AMD EPYC).", "r²SCAN+U single point (72 atoms, 108 k-points, spin-polarised): 9.1 min on 32 vCPUs (AMD EPYC).", "Together these used 11 vCPU-hours."]}}